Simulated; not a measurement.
{"material": "amorphous Hf₅₈Sc₂₃Al₁₉ oxide", "nominal_atomic_percent": {"Al": 6.81, "Hf": 20.79, "O": 64.16, "Sc": 8.24}, "how_its_cells_were_made": "The learned potential PET-MAD-S 1.6 cooled 6 melts of about 101 atoms (starting temperature 3900 to 4500 K) at 86 to 98 K/ps, with its pressure corrected to DFT's, to 45% of their starting temperature, and then to 300 K in a few ps. VASP, in r²SCAN+rVV10 without spin, then relaxed each glass's atoms and volume at 0 K. Springs kept the hot anions from pairing. So fast a quench leaves more disorder than a real glass has, and the composition may really crystallise or unmix.", "cell": "Number 6 of 6. One cell's values scatter about the glass's.", "atoms_in_the_cell": {"Al": 8, "Hf": 21, "O": 66, "Sc": 8}, "structure": {"method": "A learned potential's quench, last relaxed in r²SCAN+rVV10 by our DFT code.", "cubic_cell_side_angstrom": 10.823, "positions_angstrom": {"Al": [[1.52, 8.84, 6.93], [7.11, 7.24, 0.77], [9.49, 2.47, 10.65], [9.65, 2.89, 2.74], [3.42, 3.2, 0.2], [1.69, 10.14, 4.11], [4.85, 7.62, 9.47], [10.33, 9.57, 1.6]], "Hf": [[5.44, 4.28, 4.4], [6.92, 8.52, 3.71], [2.28, 9.11, 10.29], [9.94, 8.82, 4.97], [7.47, 0.91, 3.76], [2.23, 5.5, 9.51], [5.48, 1.39, 6.12], [0.42, 3.05, 8.14], [3.56, 1.62, 2.89], [4.71, 0.39, 9.28], [5.52, 3.76, 8.31], [8.32, 5.22, 9.1], [3.89, 7.52, 4.88], [1.22, 1.32, 0.17], [8.25, 0.37, 7.57], [1.78, 4.52, 3.43], [6.44, 2.59, 0.58], [7.72, 10.5, 10.62], [6.93, 6.82, 6.57], [4.2, 6.35, 1.67], [10.17, 5.88, 0.81]], "O": [[8.52, 9.84, 3.97], [4.39, 9.3, 10.06], [6.72, 4.17, 9.99], [1.09, 9.1, 8.63], [1.31, 4.93, 7.75], [9.53, 4.19, 10.42], [8.95, 10.51, 1.3], [4.65, 2.48, 9.74], [9.27, 4.63, 2.34], [8.39, 6.56, 10.63], [6.85, 2.23, 7.55], [3.1, 7.29, 9.36], [9.19, 9.61, 6.76], [7.99, 1.75, 10.24], [9.07, 10.05, 9.21], [0.44, 6.24, 9.98], [0.38, 3.17, 3.69], [4.68, 2.73, 1.48], [10.37, 2.13, 1.28], [1.54, 5.22, 5.24], [2.63, 8.75, 3.86], [7.02, 4.87, 7.45], [9.66, 1.84, 6.88], [6.91, 2.82, 4.85], [5.88, 7.35, 8.14], [0.26, 9.56, 3.22], [3.46, 10.77, 1.88], [10.64, 1.69, 9.55], [3.01, 8.13, 6.49], [5.5, 6.78, 0.11], [8.65, 6.86, 7.83], [6.34, 10.27, 2.86], [1.96, 1.01, 4.04], [4.71, 3.25, 6.4], [5.08, 1.25, 4.16], [2.95, 6.32, 3.31], [7.63, 2.32, 2.15], [0.88, 10.04, 5.71], [6.61, 10.65, 8.7], [0.15, 7.72, 6.66], [3.36, 4.96, 0.36], [1.0, 5.58, 1.89], [1.49, 2.62, 6.55], [6.92, 5.53, 4.9], [7.17, 0.32, 5.79], [0.83, 10.18, 0.58], [5.86, 0.59, 0.33], [5.41, 5.08, 2.59], [5.76, 8.15, 5.35], [1.91, 3.22, 9.77], [5.09, 7.96, 2.72], [2.7, 7.92, 1.09], [9.63, 4.27, 7.82], [4.26, 0.51, 7.38], [9.44, 4.66, 5.28], [7.7, 7.14, 2.44], [10.45, 7.83, 1.35], [8.28, 7.6, 5.16], [4.35, 5.64, 5.53], [2.7, 0.35, 9.94], [3.42, 3.52, 3.96], [9.34, 1.66, 4.05], [3.86, 4.83, 8.3], [2.26, 2.49, 1.42], [6.79, 8.9, 0.46], [10.54, 7.03, 4.11]], "Sc": [[5.01, 9.66, 1.47], [8.74, 5.89, 3.86], [0.31, 1.74, 5.13], [9.86, 8.47, 8.31], [2.93, 4.35, 6.46], [10.76, 5.74, 6.32], [1.33, 7.57, 2.65], [8.28, 3.41, 6.29]]}}, "density": {"method": "The volume that VASP's r²SCAN+rVV10 gave after the learned potential's quench.", "known_error": "It was 4% from the measured density (root mean square) in 45 oxide glasses and dense films.", "g_per_cm3": 7.05}, "thermal_conductivity": {"method": "Calculated by the harmonic theory of Allen and Feldman, in r²SCAN+rVV10 without spin, by our plane-wave PAW DFT code. That relaxed the cell's atoms again at its volume, to 0.003 eV/Å, and found its force constants by perturbation theory, at 500 eV and Γ. They were interpolated to 4×4×4 wavevectors, with the long-ranged forces of the Born charges. A mode's diffusivity sums its couplings to the others by the heat flux, and we gave that sum's delta function a Gaussian's standard deviation of 1.2 meV, which is four spacings of the lower half of the modes. The modes have Bose–Einstein statistics, and the structure is frozen at every temperature. Anharmonicity, the long free paths of sound waves, any electrons' heat and a film's interfaces are left out.", "known_error": "It usually reads low, and it failed its check on films. For about 55 bulk oxide glasses at room temperature, it gave a median 0.8 of the measured value, and 0.65 to 1.1 for eight in ten. About a quarter of those were measured as diffusivities, which we multiplied by our own heat capacities. For 19 oxide and nitride films the median was 0.8 too, but that range was 0.5 to 1.6, and it predicted the changes between one laboratory's films no better than assuming none. In–Zn and In–Ga–Zn oxides read 0.45 to 0.75, and no oxide of Hf or Zr could be checked. Other temperatures are nearly unchecked, and the cold values can be much lower still, as Si₃N₄'s was at 100 K.", "cautions": ["Some of these results are doubtful; see the notes after them."], "at_300_k_w_per_m_k": 0.823, "along_x_y_and_z_at_300_k_w_per_m_k": [0.855, 0.762, 0.853], "by_temperature_w_per_m_k": {"100 K": 0.38, "150 K": 0.541, "200 K": 0.665, "250 K": 0.757, "300 K": 0.823, "400 K": 0.908, "500 K": 0.955, "600 K": 0.984}, "notes_on_the_results": {"cautions": ["In this cell, some interpolated modes away from Γ are imaginary, and are left out."]}}, "dielectric_response": {"method": "Perturbation theory in r²SCAN+rVV10 by our DFT code, on a shifted 2×2×2 mesh, with the ions' part from the harmonic modes at Γ. One soft mode can dominate that part in a cell.", "known_error": "These weren't themselves checked against measurements. In 356 oxide cells both constants were a median 2% above those of a method in VASP, whose static constant erred by about 25% against measured oxides. That one was 1.6 to 1.8 times too high for five of nine films with much La or Zr, and only 0.4 to 0.6 of the four highest measured constants, those of Nb₂O₅, SrTa₂O₆, LaLuO₃ and a bismuth borate.", "electronic_dielectric_constant": 3.95, "static_dielectric_constant": 16.2, "mean_born_charges_e": {"Al": 2.96, "Hf": 4.84, "O": -2.35, "Sc": 3.73}}, "run_times": ["r²SCAN+rVV10 relaxation, perturbation theory with a field and Allen–Feldman sums in our DFT code (103 atoms): 688 s on 16 vCPUs (AMD EPYC)."]}